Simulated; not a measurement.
{"formula": "Ba2SrCo2O6", "space_group": "R-3m", "property": "lattice thermal conductivity", "of": {"temperature_K": 300}, "method": {"name": "harmonic phonons by finite displacements in r²SCAN+U", "program": "Our DFT code for the forces and phonopy 4.13 for the interpolation, with our own scripts for the force constants and sums", "known_error": "In our tests of r²SCAN, 11 of 136 crystals with a measured structure had an imaginary mode, and in 7 crystals whose lowest mode was at 20i to 73i cm⁻¹, VASP's lay within 9 cm⁻¹ of it."}, "notes": ["Its magnetic state has less symmetry than its space group, as has any distortion that comes with it, which can split modes, and where it makes two kinds of one named point, the softer is listed.", "The remaining notes are on the crystal's structure and ground state.", "In our tests on oxides, the gap in r²SCAN with a U missed measured ones by 0.5 eV on average, and was about as often too wide as too narrow.", "r²SCAN+U can choose the wrong magnetic order, or give one to a crystal that really has none."], "caution": "Some of these results are doubtful; see the notes after them.", "values": {"conductivity_W_per_m_K": null}, "structure": {"cell": {"a": 6.043, "c": 18.739}, "sites": [["Ba", "6c", 0, 0, 0.205], ["Sr", "3a", 0, 0, 0], ["Co", "6c", 0, 0, 0.4224], ["O", "18h", 0.1652, 0.8348, 0.0937]], "relaxed_in": "r²SCAN+U (U = 2.3 eV on Co)", "starting_structure": "a calculated one from the Alexandria database"}, "ground_state": {"method": "r²SCAN+U", "program": "our DFT code", "energy_above_hull_meV_per_atom": 80, "magnetic_order": "antiferromagnetic"}, "notes_on_the_results": {"notes": ["No conductivity was calculated, since the Boltzmann equation needs every phonon to be real.", "There are imaginary modes at 6 of the 6 wavevectors that were calculated. The lowest calculated mode is 132i cm⁻¹ at Γ. It has 100% of its kinetic energy on O, and moves the atoms mostly perpendicular to c. O moves furthest. So the crystal would distort at 0 K, unless zero-point motion prevents it. Heat can make such a structure stable, which harmonic phonons can't show."]}, "run_times": {"this_property": ["Our DFT code, r²SCAN+U single point, 92 runs (spin-polarised): from 13 s (22 atoms, 64 k-points) to 2.4 min (44 atoms, 32 k-points) on 16 vCPUs, summing to 64 min.", "Our DFT code, PBEsol+U single point, 4 runs (22 atoms, spin-polarised): from 20 s (18 k-points, light settings) to 41 s (24 k-points) on 4 vCPUs (Intel Xeon), summing to 1.9 min.", "Our DFT code, PBEsol+U single point (22 atoms, 96 k-points, spin-polarised): 9 s on 16 vCPUs (AMD EPYC).", "Our DFT code, PBEsol+U search for the lowest filling of the orbitals, 2 runs (22 atoms, 8 k-points, spin-polarised, light settings): 26 to 40 s each on 4 vCPUs (Intel Xeon).", "Our DFT code, PBEsol+U relaxation (22 atoms, 24 k-points, spin-polarised, 6 steps): 22 s on 16 vCPUs (Intel Xeon).", "Our DFT code, PBEsol+U single point with band energies, 3 runs (22 atoms, 96 k-points, spin-polarised): from 15 s (bands at 10 k-points) to 44 s (bands at 39 k-points) on 16 vCPUs, summing to 83 s.", "Our DFT code, PBEsol+U DFPT permittivity and Born charges with their ground state (22 atoms, 48 k-points, further k-points of its own for the field's response, spin-polarised): 63 s on 16 vCPUs (Intel Xeon).", "phonopy, phonon spectrum and thermal properties from given force constants (11 atoms): 4 s on 4 vCPUs (AMD EPYC).", "phonopy, phonon density of states from given force constants (11 atoms): 2 s on 4 vCPUs (AMD EPYC).", "Together these used 18 vCPU-hours."]}}